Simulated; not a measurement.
{"property": "formation energy and charge levels of a defect in a 2D semiconductor or insulator", "host": "monolayer InSe (GaSe type)", "formula": "InSe", "defect": "Co on a site of Se", "symbol": "Co_Se", "series": ["Atoms on a site of Se, in monolayer InSe, with what is put in changing", "Monolayers with Co on the site of an anion, with the host changing"], "method": "Plane-wave PAW DFT in our DFT code, on a free-standing monolayer that repeats only in its plane, with no symmetry and no vibrations. r²SCAN+rVV10 made 86 rough relaxations in a cell of 36 sites at one k-point, from different sites, remade bonds, random moves and net spins, and from the lowest neutral shapes among 120 relaxations in a learned potential. The search had no starts from the learned potential PET-MAD. In 3,051 other cases its starts gave a neutral form over 0.1 eV (4% of a typical gap) below the other first starts' in 1.0%, and such a form of another defect in 2.4%. That test covered only neutral states. r²SCAN+rVV10 relaxed the lowest few at each charge in the main cell of 144 sites at Γ, and HSE06, which has no dispersion here, relaxed the lowest few of those, and each charge's shape at the next. r²SCAN+rVV10 also tried HSE06's lowest. rev-vdW-DF2 relaxed only r²SCAN+rVV10's lowest, or failing that HSE06's. Each of these three functionals has its own lattice, which is held. Forces were brought under 0.025 eV/Å. The charges from −2 to +2 were tried. The screened hybrid is a single point on HSE06's structure. It is r²SCAN with a share of exact exchange that follows the sheet's calculated screening, from 14% at short range to 100% at long range. Spin–orbit coupling is only in the values that name it, which are single points with any moment along the normal. Each listed charge's lowest state in the main cell was tested by our DFT code's search for lower electronic states. A charged cell is corrected to a lone defect by our own form of the dielectric-slab correction (after Komsa and others, Phys. Rev. X 4, 031044), with r²SCAN+rVV10's static polarisabilities and the far atoms' potentials.", "lab_check_and_known_error": "This kind missed its lab check for levels, sites and ionisation energies, and passed it for the type of doping. The levels were measured by tunnelling in Mo and W dichalcogenides on substrates, while these sheets are free, and are themselves uncertain by 0.1 to 0.35 eV. With spin–orbit shifts added, HSE06's one-electron levels missed 21 measured depths by 0.30 eV on average (14% of the gap, against a mark of 10%), mostly by being shallower, and ordered 87% of clearly different pairs rightly. Its charge transition levels missed 12 by 0.29 eV (15%), the screened hybrid's by 0.27 (14%), and both ordered only 55% rightly. HSE06 had the measured type of doping in 24 of 26 cases, and the site, shape or spin in 10 of 14, some of them measured on thicker crystals, and two hosts' ionisation energies missed by 3% on average. Before doubtful measurements were set aside those were 25 of 29, 10 of 15 and, for three hosts, 6%. No formation energy was checked against a measurement. In r²SCAN+rVV10, and mostly in Mo and W dichalcogenides, a cell about twice as large moved formation energies and levels by 0.02 eV on average (under 1% of the mean energy or gap), though a shallow carrier's can move by 0.2. In that functional VASP repeated 49 formation energies to 0.02 eV on average (0.7% of their mean size), and 99 levels to under 0.01 eV (0.3% of the gap). In 59 cases from across this kind, a search with three times the starts found an HSE06 state that was over 0.1 eV lower (4% of a typical gap) at 10 of 195 charges, by up to 0.85 eV, though at none in a Mo or W dichalcogenide.", "definitions": "A defect counts as named while its guests stay near their sites and no other atom leaves its own by most of a bond. Other defects of the same atoms, such as swaps, weren't searched in full. Charge transition levels are thermodynamic, between the lowest shapes and spins found at each charge, and include the weakly screened energy of charging a sheet in vacuum. Of the band gaps, only the screened hybrid's and G₀W₀'s have that energy too, so a level just beyond another method's edge (a negative depth) can be inside a free sheet's gap. The screened hybrid's depths can be a few tenths of an eV too large, as its gap is mostly wider than G₀W₀'s and lacks spin–orbit coupling. A substrate or a dielectric would narrow the gap, and make donors and acceptors shallower. A carrier spreads over the cell if its mean weight on the outer half of the atoms is over 60% of that on all. A charge that is only such a carrier isn't counted, and a method that doesn't hold a charge has no value for its levels. A defect that is positive at mid-gap acts as a donor, and one that is negative as an acceptor, while a neutral one may still be a deep trap. There two charges are given where a level lies within 0.1 eV, and a neutral defect's spread carrier counts as given up. The screening length is 2π times the in-plane polarisability. One-electron levels are Kohn–Sham eigenvalues above that method's valence band, aligned by the far atoms with no charge correction. They're among the ten bands on either side of the last filled one, less those that spread over the cell. Without spin or spin–orbit coupling each holds two electrons. HSE06's solid reservoirs have r²SCAN+rVV10's cells, which are scaled to its own minimum unless they hold layers, chains or molecules. In a limit that is rich in one of the host's elements, the monolayer sets the other's, and no further compound is considered. A method in which the monolayer is unstable against its elements has no such limits. Heights count from the bent sheet, and nearest atoms are in Å from the defect's middle, with z along the normal. Moments are Hirshfeld's. A small v is a vacancy.", "notes": ["The functionals differ over magnetic metals, and HSE06 suits them least, so formation energies from metallic Co are less sure, though the levels don't rest on that. In HSE06, r²SCAN+rVV10 and rev-vdW-DF2 that metal has 2.0, 1.7 and 1.6 μB, and a cohesion of 3.2, 4.9 and 5.2 eV an atom.", "In HSE06 and r²SCAN+rVV10 neutral Co_Se is metastable, since the same atoms are lower as another defect, which is described at the end. No barrier between them was calculated, and no other neutral value is of that form.", "Co_Se(0) is counted, in r²SCAN+rVV10 and the runs that start from it, with another shape. There: One Co lies 0.92 Å sideways from a site of Se, with 3 In at 2.53, 2.58 and 2.71 Å and 1 Se at 2.59 Å. Around a taken site of Se, In–In has closed from 4.01 to 3.32 Å and In–In has closed from 4.01 to 3.40 Å. The sheet bends by 0.2 Å across the cell.", "Co_Se(0) has opposed moments in HSE06, which favours them, so it may be a broken-symmetry stand-in for the true spin state. Its largest moment is 1.9 μB there, and 1.7 in r²SCAN+rVV10.", "At the charge +2, HSE06 didn't hold a further hole at the defect, though a run held it with the same atoms as another defect.", "At the charge +1 the atoms ended as another defect than HSE06's, or didn't settle, in r²SCAN+rVV10, rev-vdW-DF2 and r²SCAN+rVV10 with spin–orbit coupling, so those values are left out.", "At the charge -2, HSE06 didn't hold a further electron at the defect."], "host_values": {"lattice_constants_Å": {"HSE06": [4.039], "r²SCAN+rVV10": [4.007], "rev-vdW-DF2": [4.049]}, "bonds_in_HSE06_Å": {"In–Se": [2.65], "In–In": [2.8]}, "band_gap_eV": {"HSE06": 2.27, "screened hybrid": 3.18, "r²SCAN+rVV10": 2.07, "rev-vdW-DF2": 1.46, "r²SCAN+rVV10 with spin–orbit coupling": 2.05, "G₀W₀ from r²SCAN, on HSE06's structure": 3.02}, "valence_band_from_the_vacuum_eV": {"HSE06": -6.43, "screened hybrid": -6.95, "r²SCAN+rVV10": -6.27, "rev-vdW-DF2": -6.16, "r²SCAN+rVV10 with spin–orbit coupling": -6.24}, "static_screening_length_in_r²SCAN+rVV10_Å": 40.1, "carriers_trapped_by_the_perfect_sheet": {"about": "In the same cells and methods, the sheet with no defect was searched for a pair of holes or of electrons that traps itself, from joined atoms and broken bonds, and in HSE06 for a single carrier, from a few distortions. A positive depth means that they are lower trapped than in the band, and a negative one that the state is metastable. No barrier to trapping was calculated, and none of this was checked against a measurement.", "states": [{"carriers": "a hole", "structure_in_HSE06": "No bond is made or broken. The largest moment is 0.09 μB, on Se.", "transition": "(+1/0)", "above_the_valence_band_eV": {"HSE06": -0.24, "screened hybrid": 0.2}}, {"carriers": "two holes", "structure_in_HSE06": "One In lies 1.09 Å outwards from a site of In, with 3 Se at 2.52 Å. One In lies 1.09 Å outwards from a site of In, with 3 Se at 2.52 Å. Those two sites are 2.80 Å apart, one above the other.", "transition": "(+2/0)", "above_the_valence_band_eV": {"HSE06": -0.41, "screened hybrid": -0.05, "r²SCAN+rVV10": -0.74}}]}, "formation_energy_eV_per_formula_unit": {"HSE06": -1.29, "r²SCAN+rVV10": -1.2, "rev-vdW-DF2": -0.89}}, "formation_energy_when_neutral_eV": {"caution": "Some of these results are doubtful; see the notes after them.", "from hcp Co and solid Se (P3_121)": {"HSE06": 3.84, "r²SCAN+rVV10": 4.49, "rev-vdW-DF2": 4.27}, "on the two limits": "They are lower bounds, since a guest's own compounds with the host's elements may form first, which can raise them by several eV.", "In-rich, with Co from hcp Co": {"HSE06": 2.55, "r²SCAN+rVV10": 3.29, "rev-vdW-DF2": 3.38}, "Se-rich, with Co from hcp Co": {"HSE06": 3.84, "r²SCAN+rVV10": 4.49, "rev-vdW-DF2": 4.27}, "notes_on_the_results": {"caution": ["At the charge 0, r²SCAN+rVV10 has another shape or spin than HSE06, and rev-vdW-DF2 starts from that. At the charge 0 the same atoms were 0.1 eV lower as another defect, in HSE06, which isn't counted."]}}, "charge_with_the_Fermi_level_at_mid_gap": {"HSE06": "0", "screened hybrid": "0"}, "charges_stable_within_the_gap": {"HSE06": [1, 0, -1], "screened hybrid": [1, 0, -1]}, "charge_transition_levels": [{"transition": "(+1/0)", "caution": "Some of these results are doubtful; see the notes after them.", "from_the_vacuum_eV": {"HSE06": -5.47, "screened hybrid": -5.6}, "above_the_valence_band_eV": {"HSE06": 0.96, "screened hybrid": 1.34}, "below_the_conduction_band_eV": {"HSE06": 1.3, "screened hybrid": 1.84}, "notes_on_the_results": {"caution": ["At the charge 0, r²SCAN+rVV10 has another shape or spin than HSE06, and rev-vdW-DF2 starts from that. At the charge +1 the same atoms were 0.3 eV lower as another defect, in HSE06, which isn't counted. At the charge 0 the same atoms were 0.1 eV lower as another defect, in HSE06, which isn't counted."]}}, {"transition": "(0/-1)", "caution": "Some of these results are doubtful; see the notes after them.", "from_the_vacuum_eV": {"HSE06": -4.48, "screened hybrid": -4.54, "r²SCAN+rVV10": -4.47, "rev-vdW-DF2": -4.51, "r²SCAN+rVV10 with spin–orbit coupling": -4.46}, "above_the_valence_band_eV": {"HSE06": 1.95, "screened hybrid": 2.4, "r²SCAN+rVV10": 1.8, "rev-vdW-DF2": 1.65, "r²SCAN+rVV10 with spin–orbit coupling": 1.78}, "below_the_conduction_band_eV": {"HSE06": 0.32, "screened hybrid": 0.77, "r²SCAN+rVV10": 0.27, "rev-vdW-DF2": -0.18, "r²SCAN+rVV10 with spin–orbit coupling": 0.27}, "notes_on_the_results": {"caution": ["At the charge 0, r²SCAN+rVV10 has another shape or spin than HSE06, and rev-vdW-DF2 starts from that. At the charge 0 the same atoms were 0.1 eV lower as another defect, in HSE06, which isn't counted."]}}], "agreement_of_the_methods": "HSE06, r²SCAN+rVV10 and rev-vdW-DF2 agree on the sign of the formation energy from the elements, and span 0.65 eV, or 14% of the largest. HSE06 and screened hybrid agree on its charge at mid-gap. From the vacuum, the 2 functionals' (+1/0) levels span 0.13 eV, or 6% of HSE06's gap. From the vacuum, the 4 functionals' (0/-1) levels span 0.07 eV, or 3% of HSE06's gap.", "states": [{"charge": 1, "method": "HSE06", "net_spin_μB": 2, "structure": "One Co lies 0.23 Å outwards and 0.14 Å sideways from a site of Se, with 3 In at 2.76 (×2) and 2.81 Å.", "largest_moments_μB": ["Co 2.10"], "Bader_charges_e": ["Co +0.04"], "one_electron_levels_in_the_gap_eV": {"HSE06": ["1.81: up, empty, 50% on In, 31% on Se, 20% on Co", "1.88: up, empty, 49% on In, 32% on Se, 19% on Co", "1.91: down, empty, 47% on In, 30% on Se, 23% on Co", "1.97: down, empty, 48% on In, 30% on Se, 22% on Co"]}, "charge_correction_eV": 0.71, "nearest_atoms": ["Co 0.00 0.00 2.74", "In -2.05 1.18 1.22", "In -0.15 -2.25 1.15", "In 1.88 1.26 1.15", "Se 1.82 -3.33 2.55", "Se 3.79 0.09 2.55", "Se -2.08 3.46 2.57", "Se -4.04 0.07 2.57", "Se 1.87 3.49 2.56", "Se -2.09 -3.36 2.56"]}, {"charge": 0, "method": "HSE06", "net_spin_μB": 1, "structure": "One Co lies 0.21 Å outwards and 0.07 Å sideways from a site of Se, with 3 In at 2.63 and 2.66 (×2) Å. Around a taken site of Se, In–In has closed from 4.04 to 3.53 Å.", "largest_moments_μB": ["Co 1.85", "In -0.22", "In -0.10", "In -0.09", "In -0.06"], "Bader_charges_e": ["Co +0.01"], "one_electron_levels_in_the_gap_eV": {"HSE06": ["0.01: up, filled, 67% on Se, 33% on In", "0.06: up, filled, 57% on Se, 35% on In, 7% on Co", "1.96: up, empty, 51% on In, 31% on Se, 18% on Co", "2.24: up, empty, 48% on In, 33% on Se, 19% on Co", "0.01: down, filled, 66% on Se, 33% on In", "0.04: down, filled, 59% on Se, 35% on In, 6% on Co", "0.76: down, filled, 48% on In, 30% on Se, 22% on Co"], "r²SCAN+rVV10 with spin–orbit coupling": ["0.10: filled", "0.17 (×2): filled", "0.30: filled", "0.64: filled", "1.59: empty"]}, "nearest_atoms": ["Co 0.00 0.00 2.80", "In -2.01 0.88 1.29", "In -0.25 -2.18 1.29", "In 1.92 1.12 1.38", "Se 1.83 -3.36 2.56", "Se -2.00 3.28 2.56", "Se 4.01 0.01 2.62", "Se 2.00 3.48 2.62", "Se -4.12 -0.07 2.61", "Se -2.13 -3.52 2.62"], "next_states_found": [{"higher_by_eV": {"HSE06": 0.02}, "net_spin_μB": 1, "structure": "One Co lies 0.10 Å outwards and 0.84 Å sideways from a site of Se, with 3 In at 2.58, 2.65 and 2.75 Å and 1 Se at 2.72 Å. Around a taken site of Se, In–In has closed from 4.04 to 3.36 Å and In–In has closed from 4.04 to 3.52 Å. The sheet bends by 0.2 Å across the cell. Its moments are opposed (a broken-symmetry state), so this isn't a true gap between multiplets."}, {"higher_by_eV": {"HSE06": 0.13}, "net_spin_μB": 3, "structure": "One Co lies 0.10 Å outwards and 0.97 Å sideways from a site of Se, with 3 In at 2.61, 2.65 and 2.88 Å and 1 Se at 2.62 Å. Around a taken site of Se, In–In has closed from 4.04 to 3.53 Å. Of the host's atoms, these have drawn together: In–In from 4.04 to 3.26 Å. The sheet bends by 0.1 Å across the cell."}]}, {"charge": -1, "method": "HSE06", "net_spin_μB": 2, "structure": "One Co lies 0.09 Å outwards and 0.83 Å sideways from a site of Se, with 3 In at 2.54, 2.57 and 2.70 Å and 1 Se at 2.66 Å. Around a taken site of Se, In–In has closed from 4.04 to 3.54 Å. Of the host's atoms, these have drawn together: In–In from 4.04 to 3.12 Å.", "largest_moments_μB": ["Co 2.01"], "Bader_charges_e": ["Co +0.13"], "one_electron_levels_in_the_gap_eV": {"HSE06": ["0.06: up, filled, 65% on Se, 35% on In", "0.12: up, filled, 64% on Se, 35% on In", "0.31: up, filled, 53% on Se, 40% on In, 8% on Co", "1.35: up, filled, 52% on In, 32% on Se, 16% on Co", "0.06: down, filled, 64% on Se, 34% on In", "0.11: down, filled, 63% on Se, 35% on In", "0.34: down, filled, 51% on Se, 40% on In, 8% on Co", "1.03: down, filled, 52% on In, 31% on Se, 17% on Co"], "r²SCAN+rVV10 with spin–orbit coupling": ["0.06 (×3): filled", "0.13 (×2): filled", "0.26: filled", "0.31: filled", "0.44: filled", "0.54: filled", "0.91: filled", "1.33: filled"]}, "charge_correction_eV": 0.66, "nearest_atoms": ["Co 0.00 0.00 2.70", "In 0.09 -2.42 1.51", "In 2.33 0.32 1.67", "In -1.94 -0.10 1.06", "Se -1.38 2.27 2.54", "Se 2.20 -3.98 2.62", "Se 2.56 2.85 2.67", "Se -1.73 -4.17 2.64", "Se -3.92 -0.83 2.64", "In 0.49 3.76 1.37"], "next_states_found": [{"higher_by_eV": {"HSE06": 0.01}, "net_spin_μB": 2, "structure": "One Co lies 0.24 Å outwards from a site of Se, with 3 In at 2.54 and 2.63 (×2) Å. Of the host's atoms, these have drawn together: In–In from 4.04 to 3.21 Å."}]}], "lowest_neutral_shapes_of_the_search": [{"method": "r²SCAN+rVV10, roughly, in the small cell", "above_the_lowest_eV": 0.0, "net_spin_μB": 1, "structure": "One Co lies 0.99 Å sideways from a site of Se, with 1 Se at 2.53 Å and 3 In at 2.54, 2.59 and 2.74 Å. Around a taken site of Se, In–In has closed from 4.01 to 3.37 Å and In–In has closed from 4.01 to 3.40 Å."}, {"method": "r²SCAN+rVV10, roughly, in the small cell", "above_the_lowest_eV": 0.09, "net_spin_μB": 1, "structure": "One Co lies 0.18 Å outwards from a site of Se, with 3 In at 2.59 and 2.62 (×2) Å."}], "the_same_neutral_atoms_as_another_defect": {"lower_by_eV": {"HSE06": 0.09, "r²SCAN+rVV10": 0.17}, "method": "HSE06", "net_spin_μB": 1, "structure": "One Co lies 0.12 Å beyond the sheet's outer plane of atoms, in a hollow, with 2 Se at 2.37 and 2.47 Å and 3 In at 2.62 (×2) and 2.90 Å. A site of Se is empty, and around it In–In is 3.08, 3.28 and 3.91 Å, against 4.04 Å in the perfect sheet. Of the host's atoms, these have drawn together: In–In from 4.04 to 3.08 Å. Of the host's atoms, these have drawn apart: In–Se from 2.65 to 3.55 Å."}, "run_times": ["r²SCAN+rVV10 single point in our DFT code (36 atoms): 12 s on 4 vCPUs (AMD EPYC).", "r²SCAN+rVV10 rough relaxations of the search, up to eight in turn, in our DFT code, 21 runs (36 atoms): 123 to 2,478 s each on 4 vCPUs (AMD EPYC 9755).", "relaxations with a learned potential, and not DFT (36 atoms): 2 s on one shared H100.", "r²SCAN+rVV10 single point in our DFT code, 2 runs (144 atoms): 93 to 102 s each on 16 vCPUs (AMD EPYC).", "r²SCAN+rVV10 relaxation in our DFT code, in which at least one calculation stopped for want of memory, 13 runs (144 atoms): 234 to 905 s each on 16 vCPUs (AMD EPYC 9755, Intel Xeon 6975P-C, Intel Xeon Platinum 8488C).", "r²SCAN+rVV10 relaxation in our DFT code, 13 runs (144 atoms): 31 to 91 s each on one H100.", "HSE06 single point in our DFT code (144 atoms): 15 s on one H200.", "HSE06 relaxation in our DFT code, 20 runs (144 atoms): 41 to 101 s each on one H100.", "r²SCAN+rVV10 search for a lower electronic state in our DFT code, in which at least one calculation stopped for want of memory, 5 runs (144 atoms): 246 to 329 s each on 16 vCPUs (AMD EPYC 9755, Intel Xeon 6975P-C).", "r²SCAN+rVV10 search for a lower electronic state in our DFT code, 5 runs (144 atoms): 39 to 50 s each on one H100.", "HSE06 search for a lower electronic state in our DFT code, 6 runs (144 atoms): 112 to 158 s each on one H100.", "screened hybrid single point in our DFT code (144 atoms): 60 s on one H200.", "screened hybrid single point with a search for a lower electronic state in our DFT code, 3 runs (144 atoms): 427 to 565 s each on one H100.", "rev-vdW-DF2 single point in our DFT code (144 atoms): 48 s on 16 vCPUs (AMD EPYC).", "rev-vdW-DF2 relaxation with a search for a lower electronic state in our DFT code, 3 runs (144 atoms): 635 to 894 s each on 16 vCPUs (AMD EPYC 9755, Intel Xeon 6975P-C).", "r²SCAN+rVV10 spin–orbit single point in our DFT code (144 atoms): 19 s on one H200.", "r²SCAN+rVV10 spin–orbit single point with a search for a lower electronic state in our DFT code, 3 runs (144 atoms): 92 to 125 s each on one H100.", "r²SCAN+rVV10 single point in our DFT code, in which at least one calculation stopped for want of memory, 3 runs (144 atoms): 232 to 345 s each on 16 vCPUs (AMD EPYC 9755).", "r²SCAN+rVV10 single point in our DFT code, 3 runs (144 atoms): 18 to 20 s each on one H100."]}